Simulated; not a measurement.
{"formula": "RbK2LaCl6", "space_group": "R3", "property": "electric field gradients and quadrupole couplings", "method": {"name": "r²SCAN+rVV10", "program": "dft", "known_error": "In our tests on 74 crystals, 83 quadrupole couplings of various elements lay typically 10% from the measured ones, and within 25% four times in five, though small ones can be far off."}, "notes": ["The gradients are for atoms at rest. Vzz is the tensor's principal value of largest size. A coupling is the size of eQVzz/h, for the isotope's tabulated quadrupole moment Q (Stone, IAEA, INDC(NDS)-0833, 2021). A site's number counts its element's sites in the structure's order.", "The remaining notes are on the crystal's structure and ground state.", "The gap of a halide in r²SCAN+rVV10 is typically 25 to 35% too narrow, by our tests."], "values": {"sites": {"Rb": {"Vzz_1e21_V_per_m2": 1.99, "asymmetry": 0.0, "isotope": "87Rb", "quadrupole_coupling_size_MHz": 6.41, "highest_NQR_line_MHz": 3.2}, "K1": {"Vzz_1e21_V_per_m2": 1.03, "asymmetry": 0.0, "isotope": "39K", "quadrupole_coupling_size_MHz": 1.5, "highest_NQR_line_MHz": 0.748}, "K2": {"Vzz_1e21_V_per_m2": 0.43, "asymmetry": 0.0, "isotope": "39K", "quadrupole_coupling_size_MHz": 0.623, "highest_NQR_line_MHz": 0.311}, "La": {"Vzz_1e21_V_per_m2": 1.32, "asymmetry": 0.0, "isotope": "139La", "quadrupole_coupling_size_MHz": 6.55, "highest_NQR_line_MHz": 1.4}, "Cl1": {"Vzz_1e21_V_per_m2": 2.09, "asymmetry": 0.56, "Vzz_axis": "towards a neighbouring La", "isotope": "35Cl", "quadrupole_coupling_size_MHz": 4.13, "highest_NQR_line_MHz": 2.17}, "Cl2": {"Vzz_1e21_V_per_m2": 2.21, "asymmetry": 0.41, "Vzz_axis": "towards a neighbouring La", "isotope": "35Cl", "quadrupole_coupling_size_MHz": 4.37, "highest_NQR_line_MHz": 2.25}}}, "structure": {"cell": {"a": 7.797, "c": 19.879}, "sites": [["Rb", "3a", 0, 0, 0], ["K", "3a", 0, 0, 0.2101], ["K", "3a", 0, 0, 0.7217], ["La", "3a", 0, 0, 0.5121], ["Cl", "9b", 0.0417, 0.3366, 0.1099], ["Cl", "9b", 0.0644, 0.6766, 0.2698]], "relaxed_in": "r²SCAN+rVV10", "starting_structure": "a calculated one from the Alexandria database"}, "ground_state": {"method": "r²SCAN+rVV10", "program": "dft", "energy_above_hull_meV_per_atom": 71, "magnetic_order": "none"}, "notes_on_the_results": {"notes": ["By Löwdin's projections, Cl1's p orbital along the axis of Vzz holds 1.83 electrons, and the two across it 1.90 each on average; Cl2's p orbital along the axis of Vzz holds 1.82 electrons, and the two across it 1.91 each on average. These counts move charge from anions to cations, so they compare only between sites with like neighbours, and to about 0.03 electron. In our tests an imbalance of under 0.2 electron followed the gradient poorly."]}, "run_times": {"this_property": ["r²SCAN+rVV10 single point with electric field gradients (10 atoms, 5×5×5 k-mesh): 32 s on 4 vCPUs (Intel Xeon).", "r²SCAN+rVV10 single point (10 atoms, 5×5×5 k-mesh): 39 s on 4 vCPUs (Intel Xeon).", "Together these used 4.7 vCPU-minutes."]}}